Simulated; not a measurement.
{"formula": "Cs3TiCl6", "space_group": "C2/c", "property": "band gap", "method": {"name": "HSE06, without phonons or spin–orbit coupling", "program": "dft", "known_error": "In our tests on 44 magnetic insulators of 3d metals, HSE06 missed the measured gap, mostly an edge of absorption, by 0.7 eV on average, and was usually too wide."}, "notes": ["The least direct gap is taken within one spin.", "Excitations within a partly filled d shell can absorb light far below this gap.", "Coordinates of k are in the reciprocal axes of the conventional cell.", "The remaining notes are on the crystal's structure and ground state.", "r²SCAN+U+rVV10 can choose the wrong magnetic order, or give one to a crystal that really has none.", "A U can give moments to a compound with one d electron that really has none, as it does the metal SrVO₃, and VO₂, whose ions really pair."], "caution": "The crystal's structure or ground state is in some doubt; see the notes after the results.", "values": {"band_gap_eV": 2.82, "gap_type": "indirect, but nearly direct", "valence_top_at": "Γ", "conduction_bottom_at": "zone-boundary point k = (0.5, 0.5, −0.5)", "least_direct_gap_eV": 2.84, "least_direct_gap_at": "Γ", "sizes_of_the_largest_moments_within_atomic_spheres_μB": {"Ti": 0.83}}, "structure": {"cell": {"a": 26.255, "b": 7.906, "c": 12.581, "beta": 100.24}, "sites": [["Cs", "8f", 0.0519, 0.2544, 0.931], ["Cs", "8f", 0.1531, 0.3158, 0.6452], ["Cs", "8f", 0.162, 0.19, 0.298], ["Ti", "4c", 0.25, 0.25, 0], ["Ti", "4e", 0, 0.2212, 0.25], ["Cl", "8f", 0.053, 0.4458, 0.1868], ["Cl", "8f", 0.053, 0.0052, 0.6865], ["Cl", "8f", 0.0548, 0.2239, 0.4247], ["Cl", "8f", 0.1772, 0.4347, 0.9225], ["Cl", "8f", 0.185, 0.0502, 0.0358], ["Cl", "8f", 0.2497, 0.1188, 0.8226]], "relaxed_in": "r²SCAN+U+rVV10 (U = 1.4 eV on Ti)", "starting_structure": "a calculated one from the Materials Cloud three-dimensional crystals database, as copied in the data set Massive Atomic Diversity"}, "ground_state": {"method": "r²SCAN+U+rVV10", "program": "dft", "energy_above_hull_meV_per_atom": 0, "band_gap_eV": 1.81, "magnetic_order": "ferromagnetic", "kind_of_order_is_decided_in_this_method": false}, "notes_on_the_results": {"notes": ["Both edges belong to the majority spin.", "The remaining notes are on the crystal's structure and ground state.", "The magnetic order is undecided, since the lowest states are too close to rank with confidence. The spins lie 7.2 Å or more apart and hardly couple, so they would be paramagnetic at all but the lowest temperatures."]}, "run_times": {"this_property": ["HSE06 single point with band energies (40 atoms, 6 k-points, bands at 4 k-points, spin-polarised): 1.9 min on 32 vCPUs (AMD EPYC)."]}}